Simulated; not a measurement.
{"formula": "K2PuBr4Cl2", "space_group": "C2/m", "property": "magnetic ordering temperature, exchange couplings and magnons", "method": {"name": "r²SCAN+U (U = 1 eV on Pu) fit to collinear orders' energies, with a classical Monte Carlo", "program": "The DFT code and UppASD 6.0.2", "known_error": "Our tests had too few crystals with such spins to give its error."}, "notes": ["These values belong to the calculated collinear order, which may well not be the real one, and another order would have others.", "The couplings are from the energies of collinear orders, with the relaxed crystal held. 14 runs were made, in cells of up to 36 atoms. The k-meshes have 9 to 18 points.", "The Curie–Weiss temperature is much rougher than an ordering temperature, and can have the wrong sign where couplings compete.", "With the same couplings, quantum spins S would have mean-field and Curie–Weiss temperatures (S + 1)/S times as large as these classical ones.", "With a U the couplings and magnons may still be too strong. Classical spins order too low, which can hide that in the temperature.", "The remaining notes are on the crystal's structure and ground state.", "r²SCAN+U can choose the wrong magnetic order, or give one to a crystal that really has none."], "caution": "Some of these results are doubtful; see the notes after them.", "structure": {"cell": {"a": 13.025, "b": 7.58, "c": 7.803, "beta": 127.18}, "sites": [["K", "4i", 0.2457, 0, 0.75], ["Pu", "2a", 0, 0, 0], ["Br", "8j", 0.0463, 0.2519, 0.2953], ["Cl", "4i", 0.2395, 0, 0.1458]], "relaxed_in": "r²SCAN+U (U = 1 eV on Pu)", "starting_structure": "a calculated one from the Alexandria database"}, "values": {"neel_temperature_K": null}, "ground_state": {"method": "r²SCAN+U", "program": "dft", "energy_above_hull_meV_per_atom": 20, "magnetic_order": "antiferromagnetic"}, "notes_on_the_results": {"notes": ["Because of the f moments of Pu, none of the figures below is given as a value.", "They are fitted to E = −Σ J e·e over pairs of unit vectors, so a positive J favours parallel spins. There are 4 couplings, out to 7.8 Å, which take in those of longer bonds. The fit misses the energies by 0.00 meV per spin, where those energies span 1.4 meV per spin. The spins are Pu 4.0 μB, by the orders' net moments. Spin–orbit coupling is left out, and the functional describes the f moments of Pu badly, so what follows may be far from the truth. One of the orders lies 0.18 meV per spin below the calculated order.", "The chief couplings in meV, each with the first atom's number of such neighbours and how their spins lie: Pu–Pu −0.03 (4 at 7.50 Å, half opposed), +0.09 (4 at 7.53 Å, half opposed), −0.48 (2 at 7.58 Å, opposed), +0.09 (2 at 7.80 Å, opposed).", "All of one atom's couplings add up to: Pu +0.77 meV. In such a sum each counts as positive where it favours this order. In the model, parallel spins lie 0.66 meV per spin above this order, with the structure held.", "Cooled in UppASD, the model ends in a spiral or canted state, 0.19 meV per spin below this order. That gain is 32.9% of the cooled state's energy. In that state the Pu–Pu pairs at 7.53 Å that are opposed in this order have a mean cosine of −0.09, and the Pu–Pu pairs at 7.80 Å that are opposed in this order have a mean cosine of +1.00.", "In a classical Monte Carlo (UppASD) the cooled state orders at 1.6 K, against 4.4 K in mean field. That state isn't the collinear order that was calculated. In one direction its order has next to no stiffness, since its layers or chains are hardly coupled or since couplings cancel, and a lone layer or chain of such spins never quite orders. So the Monte Carlo's figure is only an estimate: the temperature at which the order spreads across the finite sample that was simulated, or across one of its layers. Whether and where the real crystal orders would depend on its anisotropy and on quantum fluctuations, which are left out. The Curie–Weiss temperature is −2.1 K for these classical spins.", "The remaining notes are on the crystal's structure and ground state.", "The ground state's moments on plutonium are the spins alone, without the orbital moments that spin–orbit coupling brings. The real moments on plutonium, and their order, may be quite different, or they may vanish.", "The spins lie 7.5 Å or more apart and hardly couple, so they would be paramagnetic at all but the lowest temperatures."]}, "run_times": {"this_property": ["r²SCAN+U single point, 8 runs (spin-polarised): from 30 s (18 atoms, 18 k-points) to 2.6 min (36 atoms, 12 k-points) on 16 vCPUs (Intel Xeon), summing to 10 min.", "r²SCAN+U single point, 6 runs (18 atoms, 18 k-points, spin-polarised): 1.9 to 3.0 min each on 4 vCPUs (Intel Xeon), summing to 14 min.", "UppASD, classical Heisenberg Monte Carlo temperature scan with the model's ground state (2 spins and 12 couplings per cell, supercells of some thousands of spins): 53 s on 16 vCPUs (AMD EPYC).", "Together these used 4.0 vCPU-hours."]}}